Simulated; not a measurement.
{"formula": "Sr3Ca3As4P2", "space_group": "P-62m", "property": "phonon spectrum", "method": {"name": "harmonic phonons by finite displacements in r²SCAN+rVV10", "program": "The DFT code for the forces and phonopy 4.13 for the interpolation, with our own scripts for the force constants and sums", "known_error": "In our tests of r²SCAN on insulators without moments, the highest optical frequency at Γ, without any longitudinal shift, was typically 1.3% from the measured one (91 crystals) and the entropy at 298 K 1.2% (62), with nine in ten within about 6 and 4%, but one soft polar mode was 30% too low."}, "notes": ["The force constants are from frozen waves at 4 distinct wavevectors, on a superlattice that is at least 12 Å across.", "The LO–TO splitting is from Born charges and ε∞ found by perturbation theory with r²SCAN.", "The sums over the modes are given whether or not the crystal survives to each temperature, and leave out anharmonicity and thermal expansion.", "An instability between the calculated wavevectors could be missed, as could a weak one to a uniform strain.", "The Debye temperature is that of a Debye spectrum with the same mean frequency, and can lie far from the usual one, which rests on the sound waves.", "The dispersion's lines are in the reciprocal axes of the conventional cell, and run from Γ up to the wave that doubles the primitive cell. A point with * is interpolated, which is least sure for the lowest branches, and can make a real mode imaginary. At ζ = 0 the longitudinal modes have their shift for that direction."], "caution": "The crystal's structure or ground state is in some doubt; see the notes after the results.", "values": {"has_imaginary_modes": false, "highest_frequency_cm-1": 361, "optical_frequencies_at_gamma_cm-1": [99, 99, 99, 104, 104, 109, 109, 119, 120, 122, 133, 133, 135, 135, 143, 143, 159, 161, 161, 179, 179, 198, 198, 200, 200, 202, 210, 210, 228, 228, 249, 250, 356], "frequencies_at_zone_boundary_cm-1": {"M": [61, 61, 70, 71, 73, 91, 99, 104, 106, 109, 114, 119, 127, 131, 134, 134, 137, 141, 141, 150, 155, 167, 173, 176, 187, 199, 205, 209, 210, 211, 226, 229, 250, 250, 259, 356], "A": [70, 70, 80, 85, 85, 102, 102, 102, 102, 106, 124, 124, 127, 134, 134, 138, 146, 146, 155, 164, 173, 173, 174, 174, 182, 200, 200, 200, 203, 220, 220, 237, 237, 253, 257, 361], "L": [73, 75, 81, 82, 83, 85, 91, 96, 96, 108, 113, 117, 131, 135, 138, 144, 150, 157, 158, 165, 170, 171, 176, 183, 189, 192, 193, 202, 203, 220, 222, 237, 239, 254, 255, 361]}, "dispersion_cm-1": {"(ζ, 0, 0)": {"ζ = 0": [0, 0, 0, 99, 99, 99, 104, 104, 109, 109, 119, 120, 122, 133, 133, 135, 135, 143, 145, 159, 161, 161, 179, 184, 198, 200, 200, 202, 205, 210, 210, 228, 249, 250, 266, 356], "ζ = 1/4*": [33, 34, 56, 87, 92, 95, 96, 106, 106, 108, 120, 121, 125, 130, 131, 132, 137, 141, 144, 154, 164, 167, 171, 178, 194, 198, 201, 208, 210, 210, 218, 229, 249, 250, 263, 356], "ζ = 1/2": [61, 61, 70, 71, 73, 91, 99, 104, 106, 109, 114, 119, 127, 131, 134, 134, 137, 141, 141, 150, 155, 167, 173, 176, 187, 199, 205, 209, 210, 211, 226, 229, 250, 250, 259, 356]}, "(ζ, ζ, 0)": {"ζ = 0": [0, 0, 0, 99, 99, 99, 104, 104, 109, 109, 119, 120, 122, 133, 133, 135, 135, 143, 145, 159, 161, 161, 179, 184, 198, 200, 200, 202, 205, 210, 210, 228, 249, 250, 266, 356], "ζ = 1/3*": [59, 64, 64, 70, 70, 84, 105, 111, 111, 117, 117, 119, 120, 131, 131, 134, 138, 138, 140, 150, 161, 161, 170, 170, 185, 200, 209, 209, 210, 210, 222, 248, 248, 250, 250, 356], "ζ = 1/2": [61, 61, 70, 71, 73, 91, 99, 104, 106, 109, 114, 119, 127, 131, 134, 134, 137, 141, 141, 150, 155, 167, 173, 176, 187, 199, 205, 209, 210, 211, 226, 229, 250, 250, 259, 356]}, "(0, 0, ζ)": {"ζ = 0": [0, 0, 0, 99, 99, 99, 104, 104, 109, 109, 119, 122, 122, 133, 133, 135, 135, 143, 143, 161, 161, 179, 179, 181, 198, 198, 200, 202, 210, 210, 216, 228, 228, 249, 250, 356], "ζ = 1/4*": [42, 42, 67, 86, 97, 97, 102, 102, 106, 106, 122, 127, 127, 136, 136, 138, 139, 144, 144, 165, 165, 174, 178, 178, 192, 195, 199, 199, 213, 216, 216, 232, 232, 251, 253, 359], "ζ = 1/2": [70, 70, 80, 85, 85, 102, 102, 102, 102, 106, 124, 124, 127, 134, 134, 138, 146, 146, 155, 164, 173, 173, 174, 174, 182, 200, 200, 200, 203, 220, 220, 237, 237, 253, 257, 361]}}, "density_of_states": {"bin_width_cm-1": 20, "percent_of_modes": [0, 1, 2, 7, 11, 11, 12, 10, 12, 8, 11, 5, 7, 0, 0, 0, 0, 2, 1]}, "mean_frequency_cm-1": 158, "mean_frequency_by_element_cm-1": {"Sr": 125, "Ca": 171, "As": 140, "P": 224}, "debye_temperature_of_the_mean_frequency_K": 303, "widest_gap_cm-1": 90, "branch_groups": [{"branches": 35, "range_cm-1": [0, 266], "kinetic_energy_percent": {"As": 34, "Ca": 26, "Sr": 26, "P": 14}}, {"branches": 1, "range_cm-1": [356, 361], "kinetic_energy_percent": {"P": 98}}], "zero_point_energy_meV_per_atom": 29.4, "vibrational_free_energy_meV_per_atom": {"50 K": 29, "100 K": 25, "200 K": 5, "298 K": -26, "600 K": -163, "1000 K": -405}, "vibrational_entropy_J_per_K_mol_atoms": {"50 K": 3.4, "100 K": 11.8, "200 K": 25.4, "298 K": 34.6, "600 K": 51.5, "1000 K": 64.2}, "isochoric_heat_capacity_J_per_K_mol_atoms": {"50 K": 7.6, "100 K": 16.5, "200 K": 22.2, "298 K": 23.6, "600 K": 24.6, "1000 K": 24.8}, "isochoric_specific_heat_at_298_K_J_per_g_K": 0.38, "mean_on_site_force_constant_N_per_m": {"Sr": 90, "Ca": 73, "As": 103, "P": 102}, "rms_displacement_along_one_axis_at_298_K_Å": {"Sr": 0.093, "Ca": 0.097, "As": 0.096, "P": 0.095}, "rms_displacement_along_one_axis_at_0_K_Å": {"Sr": 0.042, "Ca": 0.052, "As": 0.044, "P": 0.053}, "rms_displacement_by_axis_at_298_K_Å": {"Sr": {"c": 0.092, "perpendicular to c": 0.093}, "Ca": {"c": 0.099, "perpendicular to c": 0.096}, "As": {"c": 0.089, "perpendicular to c": 0.099}, "P": {"c": 0.091, "perpendicular to c": 0.097}}}, "structure": {"cell": {"a": 7.951, "c": 6.034}, "sites": [["Sr", "3f", 0.3527, 0, 0], ["Ca", "3g", 0.6948, 0, 0.5], ["As", "4h", "1/3", "2/3", 0.2945], ["P", "2e", 0, 0, 0.1931]], "relaxed_in": "r²SCAN+rVV10", "starting_structure": "a calculated one from the Open Quantum Materials Database"}, "ground_state": {"method": "r²SCAN+rVV10", "program": "dft", "energy_above_hull_meV_per_atom": 18, "magnetic_order": "none"}, "notes_on_the_results": {"notes": ["The optical frequencies at Γ are without the shift of the longitudinal modes, which takes none above the highest.", "The zone's boundary is listed only where a wave doubles the cell. The softest mode there has 60% of its kinetic energy on As and 31% on Sr, and moves the atoms mostly along c.", "The remaining notes are on the crystal's structure and ground state.", "In r²SCAN+rVV10, a gap as narrow as this crystal's is often half the real one, or less."]}, "run_times": {"this_property": ["r²SCAN+rVV10 single point (12 atoms, 288 k-points): 29 s on 4 vCPUs (Intel Xeon).", "r²SCAN+rVV10 single point, 33 runs: from 22 s (12 atoms, 288 k-points) to 1.9 min (24 atoms, 144 k-points) on 16 vCPUs, summing to 31 min.", "r²SCAN DFPT permittivity and Born charges with their ground state (12 atoms, 80 k-points, 175-point k-mesh for the density and further k-points of its own for the field's response): 1.9 min on 16 vCPUs (AMD EPYC).", "phonopy, phonon spectrum and thermal properties from given force constants (12 atoms): 3 s on 4 vCPUs (AMD EPYC).", "phonopy, phonon density of states from given force constants (12 atoms): 2 s on 4 vCPUs (AMD EPYC).", "phonopy, phonon dispersion from given force constants (12 atoms): 2 s on 4 vCPUs (AMD EPYC).", "Together these used 8.9 vCPU-hours."]}}